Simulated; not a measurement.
{"formula": "SiAs2", "space_group": "Pa-3", "property": "relaxed structure and ground state", "method": {"name": "RPBE", "program": "dft", "in_general": "The crystal is relaxed with density functional theory in a plane-wave PAW code, using RPBE, a GGA functional, with spin. DFT starts from a learned potential's guess (PET-MAD or PET-OMat) where that lies near the starting structure, and from the starting structure too where the guess goes far. A few collinear magnetic orders are tried wherever a moment survives, and the relaxation keeps the starting symmetry unless such an order lowers it. All this is at 0 K, for perfectly ordered crystals, without zero-point energy, spin–orbit coupling, a Hubbard U or long-range dispersion forces."}, "structure": {"cell": {"a": 6.145}, "sites": [["Si", "4a", 0, 0, 0], ["As", "8c", 0.3847, 0.3847, 0.3847]], "relaxed_in": "RPBE", "starting_structure": "a calculated one from the Materials Project", "before_relaxation": {"space_group": "Pa-3", "cell": {"a": 6.104}, "sites": [["Si", "4a", 0, 0, 0], ["As", "8c", 0.3843, 0.3843, 0.3843]]}}, "values": {"volume_Å3_per_atom": 19.34, "density_g_per_cm3": 5.09, "formation_energy_eV_per_atom": 0.123, "band_gap_eV": 0.0, "magnetic_order": "none"}, "notes_on_the_results": {"notes": ["Relaxed SiAs₂: space group Pa-3, 12 atoms in the primitive cell, 19.34 Å³ per atom, 5.09 g/cm³", "Neighbours: Si has 6 As at 2.57 Å [SiAs₆ octahedron, angles 86 to 94°]. As has 1 As at 2.46 Å and 3 Si at 2.57 Å.", "Formation energy: 0.123 eV per atom, from Si (space group Fd-3m) and grey As (space group R-3m).", "Magnetism: no moments survive from a start with parallel spins.", "Band gap (RPBE): none, so it is a metal. Its electrons could fill whole bands, but these overlap the next by at least 0.85 eV. The density of states at the Fermi level, averaged over about 0.1 eV, is 0.18 per eV per atom."]}, "run_times": {"this_calculation": ["RPBE single point, 4 runs (12 atoms): from 4 s (128 k-points, light settings) to 12 s (54 k-points, spin-polarised) on 4 vCPUs, summing to 29 s.", "RPBE relaxation (12 atoms, 250 k-points, 5 steps): 10 s on 4 vCPUs (AMD EPYC).", "RPBE single point with band energies (12 atoms, 250 k-points, bands at 69 k-points): 10 s on 4 vCPUs (AMD EPYC).", "Together these used 3.3 vCPU-minutes."]}}